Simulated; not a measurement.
{"formula": "V4O5F7", "space_group": "P1", "property": "altermagnetism and spin splitting", "method": {"name": "r²SCAN+U (U = 1 eV on V)", "program": "dft", "known_error": "Its classing of a given order agreed with a second analysis for all 137 antiferromagnets in our tests, so it is as sure as the calculated order and structure."}, "notes": ["The remaining notes are on the crystal's structure and ground state.", "In our tests on five chlorides and bromides, the gap in r²SCAN with a U was up to 1.5 eV too narrow. We have tested no fluoride, whose gap may be several eV too narrow.", "r²SCAN+U can choose the wrong magnetic order, or give one to a crystal that really has none.", "A U can give moments to a compound with one d electron that really has none, as it does the metal SrVO₃, and VO₂, whose ions really pair."], "structure": {"cell": {"a": 5.267, "b": 5.145, "c": 8.829, "alpha": 90.4, "beta": 106.15, "gamma": 118.83}, "sites": [["V", "1a", 0, 0, 0], ["V", "1a", -0.0049, 0.5227, 0.4943], ["V", "1a", 0.4494, 0.2273, 0.7437], ["V", "1a", 0.5204, 0.7646, 0.253], ["O", "1a", 0.2219, 0.9328, 0.6012], ["O", "1a", 0.2101, 0.5543, 0.3889], ["O", "1a", 0.2316, 0.0633, 0.8962], ["O", "1a", 0.7075, 0.9487, 0.1346], ["O", "1a", 0.7146, 0.6033, 0.3438], ["F", "1a", 0.2036, 0.4268, 0.0982], ["F", "1a", 0.2236, 0.9232, 0.1875], ["F", "1a", 0.2219, 0.4344, 0.684], ["F", "1a", 0.726, 0.4729, 0.6374], ["F", "1a", 0.7094, 0.0848, 0.4292], ["F", "1a", 0.7237, 0.0822, 0.8402], ["F", "1a", 0.7271, 0.5806, 0.9287]], "relaxed_in": "r²SCAN+U (U = 1 eV on V)", "starting_structure": "a calculated one from the Alexandria database"}, "values": {"is_altermagnet": false, "largest_spin_moment_within_a_sphere_μB": 0.8}, "ground_state": {"method": "r²SCAN+U", "program": "dft", "energy_above_hull_meV_per_atom": 10, "magnetic_order": "antiferromagnetic"}, "notes_on_the_results": {"notes": ["In the calculated order, spins are parallel out to 3.53 Å, and opposed in all of the V2–V3 pairs at 3.67 Å and in none of the V1–V3 pairs at 3.80 Å. An element's sites are numbered as they come in the structure. The real crystal's pattern can be another.", "It isn't an altermagnet, since a translation takes one spin's atoms to the other's, which makes the two spins' bands the same at every k-point. None of the orders that were searched is one."]}}